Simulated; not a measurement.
{"formula": "Rb4Pa3USe8", "space_group": "R-3m", "property": "magnetic ground state among collinear orders", "method": {"name": "r²SCAN+rVV10", "program": "dft", "known_error": "On compounds of Ce, Yb and the actinides in our tests, it told rightly whether a magnet has a net moment or is an antiferromagnet in 29 of 41, and gave moments to 30 of 43 that have no magnetic order. Its competing phases and elements may have used any of our builds. Put on one zero, their energies agreed within 0.13 meV per atom in nine of ten, but about one magnetic run in fifty ended in another state."}, "notes": ["The moments are spins alone, and a site's is that within a sphere whose radius is about 0.4 of its atom's shortest bond.", "The values with spin–orbit coupling rest on a further run, with no atom moved and the spins started along c. All the others leave it out. A small change in an actinide's spin doesn't show that the coupling matters little.", "Few compounds of Pa have been made, so a missing competing phase is likelier than usual.", "A partly filled 5f shell has several states in r²SCAN, and a calculation can end in one that is up to 0.1 eV per atom above the lowest, with another gap and another ranking of the magnetic orders.", "The moments on protactinium and uranium are the spins alone, without the orbital moment, which opposes the spin and is usually as large or larger. The real moments on protactinium and uranium, and their order, may be quite different, or they may vanish.", "r²SCAN puts the filled 5f levels of protactinium and uranium too high and the empty ones too low, which can close a gap.", "r²SCAN+rVV10 can give a metal moments that are too large, or that the real one lacks, and can choose the wrong order."], "caution": "Some of these results are doubtful; see the notes after them.", "values": {"magnetic_order": "antiferromagnetic", "kind_of_order_is_decided_in_this_method": true, "net_moment_μB_per_formula_unit": 0.0, "site_moments_μB": {"Pa": [1.35, -1.35], "U": [2.66, -2.66]}, "with_spin_orbit": {"sizes_of_spin_moments_μB": {"Pa": 1.26, "U": 2.52}}, "without_it_on_the_same_k_points": {"sizes_of_spin_moments_μB": {"Pa": 1.35, "U": 2.66}}, "list_of_orders": [{"order": "the ground state's order (spins opposed in none of the Pa–Pa pairs at 4.19 Å, none of the Pa–U pairs at 4.19 Å and all of the Pa–Pa pairs at 8.44 Å)", "energy_meV_per_magnetic_atom": -3.8}, {"order": "parallel spins", "energy_meV_per_magnetic_atom": 0}, {"order": "spins opposed in none of the Pa–Pa pairs at 4.19 Å, all of the Pa–U pairs at 4.19 Å and all of the Pa–Pa pairs at 8.44 Å", "energy_meV_per_magnetic_atom": 38}, {"order": "Pa opposed to U (spins opposed in none of the Pa–Pa pairs at 4.19 Å, all of the Pa–U pairs at 4.19 Å and none of the Pa–Pa pairs at 8.44 Å)", "energy_meV_per_magnetic_atom": 42}]}, "structure": {"cell": {"a": 8.383, "c": 24.25}, "sites": [["Rb", "3a", 0, 0, 0], ["Rb", "9e", 0.5, 0, 0], ["Pa", "9d", 0.5, 0, 0.5], ["U", "3b", 0, 0, 0.5], ["Se", "6c", 0, 0, 0.2356], ["Se", "18h", 0.1657, 0.8343, 0.0981]], "relaxed_in": "r²SCAN+rVV10", "starting_structure": "a calculated one from the Alexandria database"}, "ground_state": {"method": "r²SCAN+rVV10", "program": "dft", "energy_above_hull_meV_per_atom": 19}, "notes_on_the_results": {"notes": ["By their coarse meshes of k-points, the list's energies can be several meV off.", "Spins are parallel out to 8.38 Å, and opposed in all of the Pa–Pa pairs at 8.44 Å and in all of the Pa–U pairs at 8.44 Å. The spins form alternating (001) layers, 8.1 Å apart.", "This is the lowest state found from 11 collinear starts. The list's distances and energies, per Pa or U atom, are from rougher runs with fewer k-points, on the structure relaxed from parallel spins. With the full k-points, and relaxed only where that promised a gain, this state lies 4.0 meV per Pa or U atom below parallel spins. Relaxing this order promised next to no gain, so its structure is the one to which the parallel start relaxed. The list leaves out further states, from +52 up.", "Spin–orbit coupling takes the ground state's density of states at the Fermi level from 0.35 to 0.52 per eV per atom. So large a change may come from a sharp peak, and is then unreliable."]}}